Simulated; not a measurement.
{"formula": "AuSi", "space_group": "C2/m", "property": "relaxed structure and formation energy", "method": {"name": "r²SCAN", "program": "our DFT code", "known_error": "On alloys and other crystals with few anions or none in our tests, it missed measured formation enthalpies by 0.05 eV per atom and volumes by 1.5% on average. Its competing phases and elements may have used any of our builds. Put on one zero, their energies agreed within 0.13 meV per atom in nine of ten, but about one magnetic run in fifty ended in another state."}, "notes": ["A learned potential took the relaxation's first steps, and DFT finished it. No distortion of lower symmetry was looked for, except any that an order of spins or orbitals brings, so the crystal may be unstable against one.", "The values with spin–orbit coupling rest on a further run, with no atom moved. All the others leave it out. In our tests on six compounds, our DFT code and VASP differed by 0.01 eV per atom on average in the coupling's effect on the formation energy.", "The hull is built from a list of measured and predicted phases of these elements, in the same method. Most of those were relaxed by a learned potential and then loosely by DFT, which in a few left the potential's cell as it was.", "In our tests the cohesive energies of 22 transition metals missed by 0.4 eV per atom on average, and a compound carries its elements' errors in proportion.", "The states at the Fermi level are averaged over about 0.1 eV.", "The formation energy is relative to fcc Au and diamond Si."], "structure": {"cell": {"a": 7.151, "b": 4.702, "c": 4.847, "beta": 112.48}, "sites": [["Au", "4i", 0.2356, 0, 0.3294], ["Si", "4i", 0.3202, 0, 0.885]], "relaxed_in": "r²SCAN", "before_relaxation": {"source": "a calculated one from the Alexandria database", "space_group": "C2/m", "cell": {"a": 7.214, "b": 4.76, "c": 4.876, "beta": 112.7}, "sites": [["Au", "4i", 0.2332, 0, 0.3274], ["Si", "4i", 0.3209, 0, 0.8848]]}}, "values": {"formation_energy_eV_per_atom": -0.019, "energy_above_hull_meV_per_atom": 0, "cohesive_energy_eV_per_atom": 4.06, "band_gap_eV": 0.0, "states_at_fermi_level_per_eV_per_atom": 0.08, "unenhanced_sommerfeld_coefficient_mJ_per_K2_per_mol_of_atoms": 0.19, "density_g_per_cm3": 9.93, "volume_Å3_per_atom": 18.82, "magnetic_order": "none", "formation_energy_with_spin_orbit_eV_per_atom": -0.038, "band_gap_with_spin_orbit_eV": 0.0, "states_at_fermi_level_with_spin_orbit_per_eV_per_atom": 0.08, "dimensions_of_bonding": 3, "is_polar": false, "nearest_neighbours_Å": {"Si–Si": 2.38, "Au–Si": 2.45}, "neighbours": {"Au": "4 Si (1 at 2.45, 1 at 2.52 and 2 at 2.54 Å) and 2 Au at 2.84 Å", "Si": "1 Si at 2.38 Å and 4 Au (1 at 2.45, 1 at 2.52 and 2 at 2.54 Å)"}, "lowest_mixture_of_other_formulas": [{"formula": "Au4Si", "space_group": "I-42m", "share_of_atoms": 0.625, "formation_energy_eV_per_atom": -0.019, "structure_is_from": "OQMD"}, {"formula": "Si", "share_of_atoms": 0.375}], "energy_above_that_mixture_meV_per_atom": -7}, "notes_on_the_results": {"notes": ["Another structure of this formula, one from OQMD in space group Cmcm, lies 8 meV per atom above the crystal.", "No lower state came from starting with parallel spins.", "Its electrons could fill whole bands, but these overlap the next by at least 0.76 eV."]}, "run_times": {"relaxation_and_ground_state": ["The learned potential PET-MAD, first guess at the structure, which DFT may not use (4 atoms): 13 s on 4 vCPUs (AMD EPYC).", "Our DFT code, r²SCAN single point, 4 runs (4 atoms): from 6 s (432 k-points, light settings) to 12 s (432 k-points, spin-polarised, light settings) on 4 vCPUs, summing to 36 s.", "Our DFT code, r²SCAN relaxation (4 atoms, 480 k-points, 9 steps): 15 s on 4 vCPUs (Intel Xeon).", "Our DFT code, r²SCAN relaxation (4 atoms, 2,800 k-points, 7 steps): 31 s on 16 vCPUs (AMD EPYC).", "Our DFT code, r²SCAN single point with band energies (4 atoms, 567 k-points, bands at 756 k-points): 10 s on 16 vCPUs (AMD EPYC).", "Our DFT code, r²SCAN single point with density of states (4 atoms, 1,872 k-points): 12 s on 16 vCPUs (Intel Xeon).", "Our DFT code, r²SCAN+SOC single point with density of states (4 atoms, 1,872 k-points): 26 s on 16 vCPUs (AMD EPYC).", "Together these used 25 vCPU-minutes."]}}